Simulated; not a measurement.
{"material": "GaAs/Zn₀.₆₂₅Mg₀.₃₇₅Se on GaAs(110)", "family": "junctions between semiconductors of different families", "design": {"substrate": "GaAs", "face": "110", "first": "GaAs", "second": "Zn0.625Mg0.375Se"}, "junction": "GaAs/Zn₀.₆₂₅Mg₀.₃₇₅Se on GaAs(110)", "substrate": "GaAs", "face": "110", "method": "VASP. Each layer is strained to the substrate's lattice and relaxed in r²SCAN+rVV10. Its band edges are HSE06's, plus the shift that spin–orbit coupling gives the valence edge in r²SCAN. A superlattice of the two, relaxed in r²SCAN, lines them up. An alloy's conduction edge is the centre of its lowest unfolded valley. Its valence edge comes from the centre of its cell's three top levels, split again by the standard three-band formula, with its parents' calculated splitting under this strain and the cell's own strength of spin–orbit coupling.", "check_against_measurements": {"summary": "Against 14 measured junctions between families, the barrier for holes missed by 0.38 eV on average and by up to 0.75. Ten have germanium or its tin alloy as one side, six of them from one laboratory, and all ten steps came out too large in size. Only two join a III–V to a II–VI, and both came out about 0.2 eV too small. The other two, with silicon and copper chloride, came out 0.6 eV too small, and silicon-rich layers were left out of these rules after that was seen. Ten were measured on (001), where the offset depends on the interface's make-up, and all were calculated on (110). Barriers for electrons missed by 0.34 on average, their changes were no better than predicting none, and the gaps weren't scored.", "properties": {"barrier for holes": {"bar": "missed, with values 0.38 eV off on average against a bar of 0.34, though its error in a change is 0.17 where predicting no change has 0.49", "least_change_taken_as_resolved": "0.65 eV"}}, "failed": {"barrier for electrons": "an error in a change of 0.34 eV, against a bar of 0.17 and 0.33 for predicting no change"}}, "limits": "The atoms are at rest and the interfaces abrupt. Each layer is taken as coherent and uniform, whether or not it could be grown so. This method's gaps are mostly too small, by up to about 0.3 eV in cubic III–V compounds, 0.5 in cubic II–VI ones and 0.9 in ZnO, so it can close a narrow gap that is really open. Real interfaces between families mix and dope each other, which is left out. Against the centre of the top levels in cells of 256 atoms, in r²SCAN without spin–orbit coupling, an alloy's valence edge was mostly within 0.04 eV, but up to 0.12 too low in alloys of very unlike anions, whose highest, partly localised level lay up to 0.18 above it. The small cell also mixes the valleys, so the conduction edge can lie 0.3 eV above the cell's lowest level, and is then uncertain by about 0.1.", "definition": "A barrier is the step in energy that a carrier meets in passing from the first layer into the second, as the mean of the superlattice's two interfaces. For electrons it is the second layer's conduction edge less the first's, and for holes the first layer's valence edge less the second's.", "barriers_eV": {"HSE06": {"electrons": 0.155, "holes": 1.216}, "HSE06 with spin–orbit coupling": {"electrons": 0.155, "holes": 1.226}}, "alignment_as_calculated": "of type I, with both carriers in the first layer, though its smaller barrier is near enough to zero for the method's error to change the type", "first_layer": {"material": "GaAs", "cell": "four atoms", "unstrained_a_by_Vegards_law_A": 5.651, "mean_strain_in_plane_percent": 0.0, "strain_along_growth_axis_percent": -0.0, "mean_tensile_stress_in_plane_GPa": -0.0, "mean_bond_lengths_A": {"Ga–As": 2.447}, "band_gap_eV": {"HSE06": 1.412, "HSE06 with spin–orbit coupling": 1.304}, "HSE06_valleys_above_conduction_edge_eV": {"Γ": [-0.0], "L": [0.35, 0.35, 0.35, 0.35], "Δ": [0.62, 0.62, 0.62], "X": [0.65, 0.65, 0.65]}, "r2SCAN_splitting_of_top_two_valence_bands_eV": 0.0, "structure_before_relaxing": {"cell_A": [[3.996, 0.0, 0.0], [0.0, 5.651, 0.0], [0.0, 0.0, 3.996]], "symbols": ["Ga", "As", "Ga", "As"], "positions_A": [[0.0, 0.0, 0.999], [0.0, 1.413, 2.997], [1.998, 2.826, 2.997], [1.998, 4.238, 0.999]]}, "structure_after_relaxing": {"cell_A": [[3.996, 0.0, 0.0], [0.0, 5.651, 0.0], [0.0, 0.0, 3.996]], "symbols": ["Ga", "As", "Ga", "As"], "positions_A": [[0.0, 0.0, 0.999], [0.0, 1.413, 2.997], [1.998, 2.826, 2.997], [1.998, 4.238, 0.999]]}}, "second_layer": {"material": "Zn0.625Mg0.375Se", "cell": "one special quasirandom structure of 32 atoms", "unstrained_a_by_Vegards_law_A": 5.755, "mean_strain_in_plane_percent": -1.81, "strain_along_growth_axis_percent": 1.6, "mean_tensile_stress_in_plane_GPa": -1.8, "mean_bond_lengths_A": {"Mg–Se": 2.532, "Zn–Se": 2.444}, "band_gap_eV": {"HSE06": 2.784, "HSE06 with spin–orbit coupling": 2.685}, "HSE06_valleys_above_conduction_edge_eV": {"Γ": [0.0], "X": [1.08, 1.08, 0.92], "Δ": [1.23, 1.23, 1.09], "L": [1.41, 1.41, 1.19, 1.19]}, "splitting_of_top_two_valence_bands_from_its_parents_under_this_strain_eV": 0.109, "small_cells_own_highest_level_above_the_valence_edge_eV": 0.005, "structure_before_relaxing": {"cell_A": [[7.992, 0.0, 0.0], [0.0, 11.302, 0.0], [0.0, 0.0, 8.228]], "symbols": ["Zn", "Se", "Zn", "Se", "Zn", "Se", "Zn", "Se", "Zn", "Se", "Zn", "Se", "Mg", "Se", "Mg", "Se", "Zn", "Se", "Zn", "Se", "Mg", "Se", "Zn", "Se", "Mg", "Se", "Zn", "Se", "Mg", "Se", "Mg", "Se"], "positions_A": [[0.0, 0.0, 1.029], [0.0, 1.413, 3.086], [1.998, 2.826, 3.086], [1.998, 4.238, 1.029], [0.0, 0.0, 5.143], [0.0, 1.413, 7.2], [1.998, 2.826, 7.2], [1.998, 4.238, 5.143], [0.0, 5.651, 1.029], [0.0, 7.064, 3.086], [1.998, 8.476, 3.086], [1.998, 9.889, 1.029], [0.0, 5.651, 5.143], [0.0, 7.064, 7.2], [1.998, 8.476, 7.2], [1.998, 9.889, 5.143], [3.996, 0.0, 1.029], [3.996, 1.413, 3.086], [5.994, 2.826, 3.086], [5.994, 4.238, 1.029], [3.996, 0.0, 5.143], [3.996, 1.413, 7.2], [5.994, 2.826, 7.2], [5.994, 4.238, 5.143], [3.996, 5.651, 1.029], [3.996, 7.064, 3.086], [5.994, 8.476, 3.086], [5.994, 9.889, 1.029], [3.996, 5.651, 5.143], [3.996, 7.064, 7.2], [5.994, 8.476, 7.2], [5.994, 9.889, 5.143]]}, "structure_after_relaxing": {"cell_A": [[7.992, 0.0, 0.0], [0.0, 11.302, 0.0], [0.0, 0.0, 8.269]], "symbols": ["Zn", "Se", "Zn", "Se", "Zn", "Se", "Zn", "Se", "Zn", "Se", "Zn", "Se", "Mg", "Se", "Mg", "Se", "Zn", "Se", "Zn", "Se", "Mg", "Se", "Zn", "Se", "Mg", "Se", "Zn", "Se", "Mg", "Se", "Mg", "Se"], "positions_A": [[0.002, 0.05, 1.064], [0.001, 1.397, 3.1], [1.972, 2.814, 3.075], [1.939, 4.167, 1.039], [0.002, 0.044, 5.14], [0.001, 1.349, 7.238], [1.971, 2.793, 7.268], [1.997, 4.083, 5.171], [-0.0, 5.633, 1.064], [0.001, 7.076, 3.048], [1.972, 8.53, 3.075], [1.999, 9.956, 1.093], [0.0, 5.623, 5.167], [-0.006, 6.984, 7.308], [1.971, 8.54, 7.248], [1.948, 9.897, 5.102], [3.998, 0.052, 1.075], [3.996, 1.47, 3.04], [6.021, 2.814, 3.075], [6.053, 4.167, 1.039], [3.996, 0.084, 5.161], [3.997, 1.426, 7.326], [6.022, 2.793, 7.268], [5.996, 4.083, 5.171], [3.996, 5.649, 1.034], [3.997, 7.152, 3.085], [6.021, 8.53, 3.074], [5.995, 9.957, 1.092], [3.996, 5.624, 5.119], [3.992, 7.046, 7.208], [6.009, 8.544, 7.244], [6.045, 9.899, 5.099]]}}, "superlattice_before_relaxing": {"cell_A": [[7.992, 0.0, 0.0], [0.0, 11.302, 0.0], [0.0, 0.0, 32.522]], "symbols": ["Ga", "As", "Ga", "As", "Ga", "As", "Ga", "As", "Ga", "As", "Ga", "As", "Ga", "As", "Ga", "As", "Ga", "As", "Ga", "As", "Ga", "As", "Ga", "As", "Ga", "As", "Ga", "As", "Ga", "As", "Ga", "As", "Ga", "As", "Ga", "As", "Ga", "As", "Ga", "As", "Ga", "As", "Ga", "As", "Ga", "As", "Ga", "As", "Ga", "As", "Ga", "As", "Ga", "As", "Ga", "As", "Ga", "As", "Ga", "As", "Ga", "As", "Ga", "As", "Zn", "Se", "Zn", "Se", "Zn", "Se", "Zn", "Se", "Zn", "Se", "Zn", "Se", "Mg", "Se", "Mg", "Se", "Zn", "Se", "Zn", "Se", "Mg", "Se", "Zn", "Se", "Mg", "Se", "Zn", "Se", "Mg", "Se", "Mg", "Se", "Zn", "Se", "Zn", "Se", "Zn", "Se", "Zn", "Se", "Zn", "Se", "Zn", "Se", "Mg", "Se", "Mg", "Se", "Zn", "Se", "Zn", "Se", "Mg", "Se", "Zn", "Se", "Mg", "Se", "Zn", "Se", "Mg", "Se", "Mg", "Se"], "positions_A": [[0.0, 0.0, 0.999], [0.0, 1.413, 2.997], [1.998, 2.826, 2.997], [1.998, 4.238, 0.999], [0.0, 0.0, 4.995], [0.0, 1.413, 6.993], [1.998, 2.826, 6.993], [1.998, 4.238, 4.995], [0.0, 0.0, 8.991], [0.0, 1.413, 10.989], [1.998, 2.826, 10.989], [1.998, 4.238, 8.991], [0.0, 0.0, 12.987], [0.0, 1.413, 14.984], [1.998, 2.826, 14.984], [1.998, 4.238, 12.987], [0.0, 5.651, 0.999], [0.0, 7.064, 2.997], [1.998, 8.476, 2.997], [1.998, 9.889, 0.999], [0.0, 5.651, 4.995], [0.0, 7.064, 6.993], [1.998, 8.476, 6.993], [1.998, 9.889, 4.995], [0.0, 5.651, 8.991], [0.0, 7.064, 10.989], [1.998, 8.476, 10.989], [1.998, 9.889, 8.991], [0.0, 5.651, 12.987], [0.0, 7.064, 14.984], [1.998, 8.476, 14.984], [1.998, 9.889, 12.987], [3.996, 0.0, 0.999], [3.996, 1.413, 2.997], [5.994, 2.826, 2.997], [5.994, 4.238, 0.999], [3.996, 0.0, 4.995], [3.996, 1.413, 6.993], [5.994, 2.826, 6.993], [5.994, 4.238, 4.995], [3.996, 0.0, 8.991], [3.996, 1.413, 10.989], [5.994, 2.826, 10.989], [5.994, 4.238, 8.991], [3.996, 0.0, 12.987], [3.996, 1.413, 14.984], [5.994, 2.826, 14.984], [5.994, 4.238, 12.987], [3.996, 5.651, 0.999], [3.996, 7.064, 2.997], [5.994, 8.476, 2.997], [5.994, 9.889, 0.999], [3.996, 5.651, 4.995], [3.996, 7.064, 6.993], [5.994, 8.476, 6.993], [5.994, 9.889, 4.995], [3.996, 5.651, 8.991], [3.996, 7.064, 10.989], [5.994, 8.476, 10.989], [5.994, 9.889, 8.991], [3.996, 5.651, 12.987], [3.996, 7.064, 14.984], [5.994, 8.476, 14.984], [5.994, 9.889, 12.987], [0.002, 0.05, 17.047], [0.001, 1.397, 19.083], [1.972, 2.814, 19.059], [1.939, 4.167, 17.022], [0.002, 0.044, 21.123], [0.001, 1.349, 23.222], [1.971, 2.793, 23.251], [1.997, 4.083, 21.154], [7.991, 5.633, 17.048], [0.001, 7.076, 19.031], [1.972, 8.53, 19.058], [1.999, 9.956, 17.077], [0.0, 5.623, 21.151], [7.986, 6.984, 23.291], [1.971, 8.54, 23.231], [1.948, 9.897, 21.086], [3.998, 0.052, 17.059], [3.996, 1.47, 19.023], [6.021, 2.814, 19.059], [6.053, 4.167, 17.023], [3.996, 0.084, 21.145], [3.997, 1.426, 23.309], [6.022, 2.793, 23.251], [5.996, 4.083, 21.154], [3.996, 5.649, 17.018], [3.997, 7.152, 19.069], [6.021, 8.53, 19.057], [5.995, 9.957, 17.075], [3.996, 5.624, 21.102], [3.992, 7.046, 23.191], [6.009, 8.544, 23.228], [6.045, 9.899, 21.083], [0.002, 0.05, 25.317], [0.001, 1.397, 27.353], [1.972, 2.814, 27.328], [1.939, 4.167, 25.292], [0.002, 0.044, 29.393], [0.001, 1.349, 31.491], [1.971, 2.793, 31.521], [1.997, 4.083, 29.424], [7.991, 5.633, 25.317], [0.001, 7.076, 27.301], [1.972, 8.53, 27.328], [1.999, 9.956, 25.346], [0.0, 5.623, 29.42], [7.986, 6.984, 31.561], [1.971, 8.54, 31.501], [1.948, 9.897, 29.355], [3.998, 0.052, 25.328], [3.996, 1.47, 27.293], [6.021, 2.814, 27.328], [6.053, 4.167, 25.292], [3.996, 0.084, 29.414], [3.997, 1.426, 31.579], [6.022, 2.793, 31.521], [5.996, 4.083, 29.424], [3.996, 5.649, 25.287], [3.997, 7.152, 27.338], [6.021, 8.53, 27.326], [5.995, 9.957, 25.345], [3.996, 5.624, 29.372], [3.992, 7.046, 31.461], [6.009, 8.544, 31.497], [6.045, 9.899, 29.352]]}, "superlattice_after_relaxing": {"cell_A": [[7.992, 0.0, 0.0], [0.0, 11.302, 0.0], [0.0, 0.0, 32.522]], "symbols": ["Ga", "As", "Ga", "As", "Ga", "As", "Ga", "As", "Ga", "As", "Ga", "As", "Ga", "As", "Ga", "As", "Ga", "As", "Ga", "As", "Ga", "As", "Ga", "As", "Ga", "As", "Ga", "As", "Ga", "As", "Ga", "As", "Ga", "As", "Ga", "As", "Ga", "As", "Ga", "As", "Ga", "As", "Ga", "As", "Ga", "As", "Ga", "As", "Ga", "As", "Ga", "As", "Ga", "As", "Ga", "As", "Ga", "As", "Ga", "As", "Ga", "As", "Ga", "As", "Zn", "Se", "Zn", "Se", "Zn", "Se", "Zn", "Se", "Zn", "Se", "Zn", "Se", "Mg", "Se", "Mg", "Se", "Zn", "Se", "Zn", "Se", "Mg", "Se", "Zn", "Se", "Mg", "Se", "Zn", "Se", "Mg", "Se", "Mg", "Se", "Zn", "Se", "Zn", "Se", "Zn", "Se", "Zn", "Se", "Zn", "Se", "Zn", "Se", "Mg", "Se", "Mg", "Se", "Zn", "Se", "Zn", "Se", "Mg", "Se", "Zn", "Se", "Mg", "Se", "Zn", "Se", "Mg", "Se", "Mg", "Se"], "positions_A": [[-0.0, 0.036, 1.093], [-0.0, 1.524, 3.02], [1.997, 2.927, 3.02], [1.993, 4.249, 0.974], [-0.0, 0.081, 5.003], [-0.0, 1.501, 7.0], [1.997, 2.916, 7.01], [1.997, 4.338, 5.017], [-0.0, 0.094, 9.003], [-0.0, 1.511, 10.999], [1.998, 2.92, 11.015], [1.998, 4.328, 9.011], [-0.0, 0.102, 12.994], [0.0, 1.438, 15.029], [1.989, 2.826, 14.945], [2.0, 4.336, 13.021], [-0.0, 5.626, 1.101], [-0.0, 7.16, 3.001], [1.998, 8.582, 3.0], [2.0, 9.976, 1.009], [-0.0, 5.75, 5.01], [-0.0, 7.157, 7.012], [1.997, 8.569, 7.019], [1.998, 9.97, 5.018], [-0.0, 5.74, 9.006], [-0.0, 7.149, 11.006], [1.998, 8.563, 11.01], [1.997, 9.982, 9.015], [-0.0, 5.748, 13.014], [-0.0, 7.118, 15.028], [1.999, 8.502, 14.925], [1.994, 9.994, 12.999], [3.996, 0.04, 1.125], [3.995, 1.526, 3.043], [5.994, 2.926, 3.02], [5.998, 4.249, 0.974], [3.995, 0.083, 5.019], [3.996, 1.503, 7.011], [5.994, 2.916, 7.01], [5.994, 4.338, 5.017], [3.995, 0.092, 9.009], [3.995, 1.507, 11.003], [5.992, 2.92, 11.016], [5.993, 4.328, 9.011], [3.996, 0.102, 13.002], [3.996, 1.456, 15.027], [6.002, 2.826, 14.945], [5.992, 4.336, 13.021], [3.996, 5.622, 1.091], [3.995, 7.155, 2.995], [5.993, 8.582, 3.0], [5.992, 9.976, 1.009], [3.996, 5.75, 5.004], [3.995, 7.158, 7.003], [5.994, 8.569, 7.019], [5.993, 9.97, 5.017], [3.995, 5.74, 8.994], [3.995, 7.148, 10.99], [5.993, 8.563, 11.01], [5.994, 9.982, 9.015], [3.996, 5.761, 13.003], [3.996, 7.137, 15.001], [5.992, 8.502, 14.925], [5.997, 9.994, 12.999], [0.002, 0.0, 16.971], [0.0, 1.284, 19.073], [1.97, 2.706, 19.053], [1.931, 4.148, 17.057], [0.001, -0.043, 21.122], [0.0, 1.267, 23.214], [1.973, 2.708, 23.233], [1.997, 3.997, 21.136], [7.991, 5.677, 16.962], [0.0, 7.001, 19.035], [1.971, 8.444, 19.032], [2.0, 9.853, 17.018], [0.0, 5.532, 21.126], [7.991, 6.893, 23.261], [1.975, 8.445, 23.204], [1.949, 9.813, 21.063], [3.998, 0.002, 16.948], [3.996, 1.36, 18.985], [6.022, 2.706, 19.054], [6.06, 4.148, 17.057], [3.996, -0.01, 21.11], [3.996, 1.335, 23.276], [6.019, 2.708, 23.233], [5.995, 3.997, 21.136], [3.996, 5.63, 17.056], [3.996, 7.079, 19.125], [6.021, 8.445, 19.032], [5.995, 9.854, 17.018], [3.996, 5.534, 21.141], [3.996, 6.96, 23.214], [6.016, 8.446, 23.203], [6.044, 9.813, 21.063], [0.003, -0.044, 25.3], [0.0, 1.299, 27.34], [1.973, 2.717, 27.297], [1.943, 4.083, 25.271], [0.002, -0.044, 29.394], [-0.0, 1.334, 31.467], [1.979, 2.813, 31.543], [1.997, 4.001, 29.375], [7.992, 5.544, 25.29], [0.0, 6.998, 27.267], [1.974, 8.449, 27.297], [2.001, 9.864, 25.311], [-0.0, 5.522, 29.357], [7.991, 6.907, 31.499], [1.986, 8.465, 31.476], [1.952, 9.808, 29.327], [3.999, -0.036, 25.298], [3.996, 1.37, 27.272], [6.019, 2.716, 27.297], [6.049, 4.083, 25.271], [3.997, -0.009, 29.395], [3.996, 1.384, 31.551], [6.012, 2.813, 31.543], [5.994, 4.001, 29.375], [3.996, 5.567, 25.308], [3.996, 7.066, 27.362], [6.018, 8.449, 27.297], [5.995, 9.864, 25.311], [3.996, 5.523, 29.388], [3.995, 6.928, 31.508], [6.004, 8.465, 31.476], [6.042, 9.809, 29.326]]}, "run_times": ["r²SCAN+rVV10 relaxation of a strained layer in VASP, 2 runs (4 to 32 atoms): 31 to 3,194 s each on 16 vCPUs (AMD EPYC, Intel Xeon).", "r²SCAN and HSE06 levels of a strained layer in VASP, 2 runs (4 to 32 atoms): 118 to 940 s each on 16 vCPUs (AMD EPYC).", "r²SCAN levels of a strained layer, without and with spin–orbit coupling, in VASP, 2 runs (4 to 32 atoms): 30 to 827 s each on 16 vCPUs (AMD EPYC).", "r²SCAN relaxation of the superlattice in VASP (128 atoms): 7,054 s on 60 vCPUs (AMD EPYC)."]}